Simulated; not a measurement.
{"formula": "LiRuIn2", "space_group": "Fm-3m", "property": "optical response and colour of a metal", "method": {"name": "r²SCAN", "program": "dft", "known_error": "In our tests on 21 metals, its reflectance near 633 nm missed the measured one by 4 percentage points in the median, but by 19 to 28 in copper, TiN and AuAl₂, and in an earlier test by 38 in VN."}, "notes": ["The spectrum is that of independent particles, without local fields or spin–orbit coupling. The free electrons' damping isn't calculated, but taken as 0.1 eV. The transitions between bands are smeared by 0.1 eV, and their lifetimes, which would smooth peaks and dips, are left out.", "A reflectance is a flat surface's at normal incidence, and the colour is that of its mirror reflection in daylight. They and ε are means over polarisations. The film is free-standing and has that mean ε, and the sunlight is AM1.5G. The sphere is far smaller than the wavelength, and a value for a range is a mean over photon energy. The dip is the lowest clear local minimum from 390 to 750 nm, and its place is only rough.", "The lowest plasmon is taken as the first energy at which ε₁ rises through zero with an ε₂ under 2, or under 5 if that zero is sharp. The strongest peak of energy loss can lie far higher. Over 8 eV ε₁ often grazes zero, so the plasmon can be many eV wide, and another zero could have counted. Its energy hasn't been tested against measurement."], "values": {"unscreened_plasma_energy_of_free_electrons_eV": 6.08, "lowest_plasmon_eV": 11.6, "interband_onset_eV": null, "reflectance_percent": {"450 nm": 54, "550 nm": 52, "633 nm": 58, "650 nm": 59}, "permittivity_at_633_nm": {"ε1": -6.0, "ε2": 13}, "dip_in_reflectance": {"wavelength_nm": 400, "reflectance_percent": 31}, "interband_ε2": {"0.5 eV": 40, "0.75 eV": 36, "1 eV": 20, "1.25 eV": 18, "1.5 eV": 18, "2 eV": 13, "3 eV": 5.4, "5 eV": 12}, "plasmonic_quality_−ε1/ε2_at_633_nm": 0.45, "colour_CIELAB": {"L*": 78, "a*": 4, "b*": 2, "C*": 4}, "sunlight_absorbed_by_an_opaque_piece_percent": 36, "daylight_through_a_10_nm_film_percent": 35, "absorption_of_a_small_sphere_in_water_um2_per_um3": {"400 to 700 nm": 26, "700 to 1350 nm": 5.9}, "mean_interband_ε2_from_800_to_2500_nm": 25}, "structure": {"cell": {"a": 6.464}, "sites": [["Li", "4a", 0, 0, 0], ["Ru", "4b", 0.5, 0.5, 0.5], ["In", "8c", 0.25, 0.25, 0.25]], "relaxed_in": "r²SCAN", "starting_structure": "a measured one from the Crystallography Open Database"}, "ground_state": {"method": "r²SCAN", "program": "dft", "energy_above_hull_meV_per_atom": 54, "magnetic_order": "none"}, "notes_on_the_results": {"notes": ["The mean ε₁ first rises through zero at 3.05 eV, but with an ε₂ of 5.7 that is too damped to count as a plasmon. The lowest zero that is sharp, or has little loss, is the plasmon at 11.60 eV.", "Up to 8 eV, the mean ε₂ of the transitions between bands has local peaks of 40 at 0.5 eV, 8.7 at 3.4 eV, 18 at 5.7 eV and 6.3 at 7.2 eV. It is already over 1 at 0.3 eV, the lowest energy that is looked at, so no onset is given. A clear window, in which it stays under 1 just above the plasmon, is looked for only where the plasmon lies under 5 eV.", "Between 0.5 and 5 eV, a small sphere of it in water absorbs with its most prominent peak at 4.24 eV, where its cross-section for each volume is 53 μm² per μm³ and ε is 0.68 + 5.3i. The sphere's plasmon needs ε₁ near −3.5 and a small ε₂."]}, "run_times": {"this_property": ["r²SCAN single point with independent-particle optics (4 atoms, 1,024 k-points, 26 empty bands): 61 s on 4 vCPUs (AMD EPYC)."]}}